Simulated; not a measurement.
{"formula": "MgAl2S4", "space_group": "Fd-3m", "property": "elastic stiffness", "method": {"name": "r²SCAN, from the stresses under strains of about 1% with the atoms relaxed, at 0 K", "program": "dft", "known_error": "In our tests of r²SCAN on semiconductors and insulators without moments, the bulk modulus was typically 6% from the measured one (167 crystals), and the shear modulus 4%, mostly too high (57)."}, "notes": ["The constants are the independent ones, in Voigt's notation.", "The first three moduli are a polycrystal's, as Hill's means of Reuss's and Voigt's bounds, and they give the sound speeds and the Debye temperature. The hydrostatic bulk modulus is a single crystal's, in the limit of zero pressure. The minimum conductivity is Cahill's estimate of what vibrations alone would carry in the same solid fully disordered, at high temperature, and isn't the crystal's.", "An elastically stable crystal can still have unstable vibrations.", "The remaining notes are on the crystal's structure and ground state.", "The gap in r²SCAN is typically 20 to 30% too narrow, by our tests."], "values": {"bulk_modulus_GPa": 87.4, "shear_modulus_GPa": 39.7, "young_modulus_GPa": 103, "poisson_ratio": 0.3, "elastically_stable": true, "elastic_constants_GPa": {"C11": 115, "C12": 73.6, "C44": 61.2}, "density_g_per_cm3": 2.6, "hydrostatic_bulk_modulus_GPa": 87.4, "bulk_modulus_bounds_GPa": [87.4, 87.4], "shear_modulus_bounds_GPa": [34.4, 45.0], "universal_anisotropy_index": 1.5, "bulk_over_shear_modulus": 2.2, "young_moduli_along_x_y_z_GPa": [57.6, 57.6, 57.6], "linear_compressibilities_along_x_y_z_per_TPa": [3.81, 3.81, 3.81], "longitudinal_sound_speed_km_per_s": 7.35, "transverse_sound_speed_km_per_s": 3.91, "mean_sound_speed_km_per_s": 4.37, "debye_temperature_K": 489, "minimum_lattice_thermal_conductivity_W_per_m_K": 1.2}, "structure": {"origin_choice": 2, "cell": {"a": 10.183}, "sites": [["Mg", "8a", 0.125, 0.125, 0.125], ["Al", "16d", 0.5, 0.5, 0.5], ["S", "32e", 0.2619, 0.2619, 0.2619]], "relaxed_in": "r²SCAN", "starting_structure": "a calculated one from the Alexandria database"}, "ground_state": {"method": "r²SCAN", "program": "dft", "energy_above_hull_meV_per_atom": 19, "magnetic_order": "none"}, "notes_on_the_results": {"notes": ["The remaining notes are on the crystal's structure and ground state.", "The crystal lies 19 meV per atom above another structure of this formula, a measured one (COD 1536643) in space group Pnma."]}, "run_times": {"this_property": ["r²SCAN relaxation in a fixed cell for the elastic constants, 2 runs (14 atoms, 4×4×4 k-mesh, 3 steps): 9 to 10 s each on 16 vCPUs (Intel Xeon).", "r²SCAN relaxation in a fixed cell for the elastic constants (14 atoms, 4×4×4 k-mesh, 1 step): 8 s on 4 vCPUs (Intel Xeon).", "Together these used 5.6 vCPU-minutes."]}}